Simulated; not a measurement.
{"formula": "KCdRhF6", "space_group": "Imma", "property": "electric field gradients and quadrupole couplings", "method": {"name": "r²SCAN", "program": "dft", "known_error": "In our tests on 74 crystals, 83 quadrupole couplings of various elements lay typically 10% from the measured ones, and within 25% four times in five, though small ones can be far off."}, "notes": ["The gradients are for atoms at rest. Vzz is the tensor's principal value of largest size. A coupling is the size of eQVzz/h, for the isotope's tabulated quadrupole moment Q (Stone, IAEA, INDC(NDS)-0833, 2021). A site's number counts its element's sites in the structure's order.", "The remaining notes are on the crystal's structure and ground state.", "In our tests on compounds of Rh, Ir, Pd, Pt or Au with oxygen or a halogen, the gap in r²SCAN was typically 30 to 50% narrower than HSE06's, which may itself be too wide."], "caution": "Some of these results are doubtful; see the notes after them.", "values": {"sites": {"K": {"Vzz_1e21_V_per_m2": -0.61, "asymmetry": 0.84, "Vzz_axis": "along c (towards a neighbouring F)", "isotope": "39K", "quadrupole_coupling_size_MHz": 0.884, "highest_NQR_line_MHz": 0.492}, "Cd": {"Vzz_1e21_V_per_m2": 8.67, "asymmetry": 0.78}, "Rh": {"Vzz_1e21_V_per_m2": 6.23, "asymmetry": 0.02}, "F1": {"Vzz_1e21_V_per_m2": -5.79, "asymmetry": 0.61}, "F2": {"Vzz_1e21_V_per_m2": 18.1, "asymmetry": 0.52}, "F3": {"Vzz_1e21_V_per_m2": 14.2, "asymmetry": 0.4}}}, "structure": {"cell": {"a": 7.461, "b": 7.525, "c": 10.837}, "sites": [["K", "4e", 0, 0.25, 0.602], ["Cd", "4c", 0.25, 0.25, 0.25], ["Rh", "4a", 0, 0, 0], ["F", "4e", 0, 0.25, 0.3531], ["F", "4e", 0, 0.25, 0.9429], ["F", "16j", 0.1933, 0.023, 0.1233]], "relaxed_in": "r²SCAN", "starting_structure": "a calculated one from the Alexandria database"}, "ground_state": {"method": "r²SCAN", "program": "dft", "energy_above_hull_meV_per_atom": 60, "magnetic_order": "none"}, "notes_on_the_results": {"notes": ["Where the asymmetry is near 1, Vzz's sign and axis say little."]}, "run_times": {"this_property": ["r²SCAN single point with electric field gradients (18 atoms, 5×5×5 k-mesh): 24 s on 4 vCPUs (Intel Xeon)."]}}